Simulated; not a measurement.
{"formula": "PbIF", "space_group": "P4/nmm", "property": "infrared spectrum", "method": {"name": "r²SCAN+rVV10, from the harmonic vibrations at Γ and the Born charges, with the response to a field in r²SCAN", "program": "dft", "known_error": "In our tests of r²SCAN on 200 measured infrared and Raman lines of 41 crystals, half of the frequencies were within 1.6% and nine in ten within 7%, soft ones worst, but no intensity was compared with a measurement."}, "notes": ["By symmetry, the optical modes are 2A1g + B1g + 3Eg, seen in Raman spectra alone; and 2A2u + 2Eu, seen in infrared spectra alone.", "The lines are at their harmonic, transverse frequencies. Stability away from Γ wasn't calculated. Intensities are areas, averaged over directions and for a mole of the formula as it's written. A relative one has the largest as 100, and is null where symmetry forbids the line. Brackets give the direction of the field that is absorbed. Only the main shares of the kinetic energy are given.", "The values leave out spin–orbit coupling.", "The remaining notes are on the crystal's structure and ground state.", "Without spin–orbit coupling, the gap in r²SCAN+rVV10 of a halide of Tl or Pb is typically about 10% too narrow.", "With spin–orbit coupling a gap in r²SCAN+rVV10 is usually too narrow, so it needn't be nearer the real one than the gap without."], "caution": "Some of these results are doubtful; see the notes after them.", "values": {"infrared_active_lines": 4, "strongest_line_cm-1": 151, "its_intensity_km_per_mol": 369, "total_intensity_km_per_mol": 955, "highest_polar_longitudinal_frequency_cm-1": 334, "lines": [{"frequency_cm-1": 41, "symmetry": "Eg", "relative_intensity": null, "raman_active": true, "kinetic_energy": "Pb 96%"}, {"frequency_cm-1": 46, "symmetry": "Eu (⊥ c)", "relative_intensity": 83, "raman_active": false, "kinetic_energy": "I 58%, Pb 40%"}, {"frequency_cm-1": 62, "symmetry": "Eg", "relative_intensity": null, "raman_active": true, "kinetic_energy": "I 95%"}, {"frequency_cm-1": 74, "symmetry": "A1g", "relative_intensity": null, "raman_active": true, "kinetic_energy": "I 73%, Pb 27%"}, {"frequency_cm-1": 75, "symmetry": "A2u (∥ c)", "relative_intensity": 8, "raman_active": false, "kinetic_energy": "I 63%, Pb 37%"}, {"frequency_cm-1": 112, "symmetry": "A1g", "relative_intensity": null, "raman_active": true, "kinetic_energy": "Pb 73%, I 27%"}, {"frequency_cm-1": 151, "symmetry": "Eu (⊥ c)", "relative_intensity": 100, "raman_active": false, "kinetic_energy": "F 93%"}, {"frequency_cm-1": 212, "symmetry": "Eg", "relative_intensity": null, "raman_active": true, "kinetic_energy": "F 99%"}, {"frequency_cm-1": 217, "symmetry": "B1g", "relative_intensity": null, "raman_active": true, "kinetic_energy": "F 100%"}, {"frequency_cm-1": 271, "symmetry": "A2u (∥ c)", "relative_intensity": 68, "raman_active": false, "kinetic_energy": "F 95%"}]}, "structure": {"origin_choice": 2, "cell": {"a": 4.21, "c": 8.906}, "sites": [["Pb", "2c", 0.25, 0.25, 0.1607], ["I", "2c", 0.25, 0.25, 0.6654], ["F", "2a", 0.75, 0.25, 0]], "relaxed_in": "r²SCAN+rVV10", "starting_structure": "a measured one from the Crystallography Open Database"}, "ground_state": {"method": "r²SCAN+rVV10", "program": "dft", "energy_above_hull_meV_per_atom": 0, "magnetic_order": "none"}, "notes_on_the_results": {"notes": ["The second strongest line, at 46 cm⁻¹, is 83% as strong as the strongest, so a small error could make them change places.", "The Born charges, as means over directions and each element's atoms, are 3.80 for Pb, −1.72 for I and −2.08 for F. A line's dipole needn't follow from the mean Born charges, since their principal values run from 2.95 to 4.23 for Pb and from −2.17 to −0.82 for I."]}, "run_times": {"this_property": ["r²SCAN+rVV10 finite-difference Γ-point phonons with their ground state (6 atoms, 100 k-points): 20 s on 16 vCPUs (AMD EPYC).", "r²SCAN DFPT permittivity and Born charges with their ground state (6 atoms, 100 k-points, further k-points of its own for the field's response): 23 s on 4 vCPUs (AMD EPYC).", "Together these used 6.9 vCPU-minutes."]}}